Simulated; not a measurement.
{"formula": "Ba2Zr6BCl17", "space_group": "I4/m", "property": "band gap", "method": {"name": "HSE06, without phonons or spin–orbit coupling, but for the values that name the coupling", "program": "dft", "known_error": "In our tests on 150 semiconductors to which it gave 1 to 4 eV, HSE06 missed the measured gap by 0.3 eV on average, and was up to about 1 eV too narrow in ionic ones."}, "notes": ["HSE06's band edges were sought on its k-mesh, at points where the ground state's bands lie at or near their edges, and where its own levels pointed to a narrower gap. So a place that symmetry doesn't fix is usually taken from those bands, and is only rough.", "Coordinates of k are in the reciprocal axes of the conventional cell."], "values": {"band_gap_eV": 1.74, "gap_type": "indirect", "valence_top_at": "near k = (0.25, 0.42, 0.44)", "conduction_bottom_at": "zone-boundary point k = (1, 0, 0)", "least_direct_gap_eV": 1.78, "least_direct_gap_at": "near k = (0.02, 0, 0.5)", "band_gap_with_spin_orbit_eV": 1.73}, "structure": {"cell": {"a": 11.404, "c": 9.893}, "sites": [["Ba", "4d", 0, 0.5, 0.25], ["Zr", "4e", 0, 0, 0.2342], ["Zr", "8h", 0.0741, 0.187, 0], ["B", "2a", 0, 0, 0], ["Cl", "2b", 0, 0, 0.5], ["Cl", "8h", 0.1249, 0.7106, 0], ["Cl", "8h", 0.1444, 0.4093, 0], ["Cl", "16i", 0.0827, 0.2088, 0.2557]], "relaxed_in": "r²SCAN+rVV10", "starting_structure": "a measured one from the Crystallography Open Database"}, "ground_state": {"method": "r²SCAN+rVV10", "program": "dft", "energy_above_hull_meV_per_atom": 0, "band_gap_eV": 1.26, "magnetic_order": "none"}, "notes_on_the_results": {"notes": ["The gap with spin–orbit coupling is HSE06's, less the 0.01 eV that the coupling takes from the gap in r²SCAN on this structure."]}, "run_times": {"this_property": ["HSE06 single point with band energies (26 atoms, 3×3×3 k-mesh, bands at 6 k-points): 62 s on 16 vCPUs (AMD EPYC).", "r²SCAN single point (26 atoms, 3×3×3 k-mesh): 16 s on 4 vCPUs (AMD EPYC).", "r²SCAN single point (26 atoms, 4×4×4 k-mesh): 12 s on 16 vCPUs (AMD EPYC).", "r²SCAN single point with band energies, 3 runs (26 atoms, 3×3×3 k-mesh): from 14 s (bands at 27 k-points) to 21 s (bands at 41 k-points) on 16 vCPUs (AMD EPYC), summing to 51 s.", "r²SCAN+SOC single point with band energies (26 atoms, 3×3×3 k-mesh, with a search for the band edges over many further k-points): 27 s on 16 vCPUs (AMD EPYC).", "Together these used 42 vCPU-minutes.", "Of these, the runs added for a study of the band edges with spin–orbit coupling (methods run: r²SCAN, r²SCAN+SOC) used 25 vCPU-minutes.", "A calculation may also rest on runs that weren't added for it."]}}